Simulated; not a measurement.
{"formula": "CH2N5Rb", "space_group": "Pnma", "property": "Bader charges", "method": {"name": "r²SCAN+rVV10, with Bader's analysis of the density", "program": "our DFT code", "known_error": "In our tests on over 100 crystals, our DFT code's and VASP's mean charges of an element differed by 0.01 e in the median, and by about 0.3 e at most, in perchlorates, where our DFT code's match a calculation with all the electrons."}, "notes": ["Sites are numbered by element in the order of the structure's list, and are given only where an element's atoms differ by 0.05 e or more.", "A Bader charge is not an oxidation state: in a salt it's usually smaller, and in an alloy it also counts how the atoms share the space.", "Our own script averages the atoms' charges, and gives any maximum of the density on a bond between two like atoms of a non-metal or metalloid to those atoms.", "The remaining notes are on the crystal's structure and ground state.", "The gap in r²SCAN+rVV10 is typically 20 to 30% too narrow, by our tests."], "values": {"mean_charges_e": {"Rb": 0.88, "C": 1.52, "N": -0.66, "H": 0.46}, "charges_of_unlike_sites_e": {"N1": -1.28, "N2": -0.22, "N3": -0.8}, "mean_basin_volumes_Å3": {"Rb": 26.4, "C": 5.5, "N": 14.3, "H": 2.8}}, "structure": {"cell": {"a": 7.227, "b": 6.769, "c": 8.946}, "sites": [["Rb", "4c", 0.0171, 0.25, 0.2005], ["C", "4c", 0.2178, 0.25, 0.7397], ["N", "4c", 0.2353, 0.25, 0.8923], ["N", "8d", 0.1842, 0.1539, 0.5155], ["N", "8d", 0.2051, 0.0859, 0.6563], ["H", "8d", 0.205, 0.6239, 0.4311]], "relaxed_in": "r²SCAN+rVV10", "starting_structure": "a calculated one from the Materials Project"}, "ground_state": {"method": "r²SCAN+rVV10", "program": "our DFT code", "energy_above_hull_meV_per_atom": 85, "magnetic_order": "none"}, "run_times": {"this_property": ["Our DFT code, r²SCAN+rVV10 single point with Bader charges (36 atoms, 96 k-points): 15 s on 16 vCPUs (Intel Xeon)."]}}